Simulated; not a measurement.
{"formula": "BaAuGa", "space_group": "P6_3/mmc", "property": "plasma frequency and Fermi velocity", "method": {"name": "r²SCAN", "program": "The DFT code and BoltzTraP2 26.3.1", "known_error": "In our tests on 28 metals, its plasma frequencies missed the measured ones by 13% in the median and were mostly too high, most of all in the magnets Fe and FeSn, at 1.7 and 2.6 times the measured."}, "notes": ["BoltzTraP2 interpolated the bands from 1890 irreducible k-points. The sums over the Fermi surface are at 300 K, without spin–orbit coupling, averaged over magnetic domains. The plasma frequency is Drude's, unscreened. All electrons are taken to have one mean free path λ, which isn't calculated. Correlations that make electrons heavier are left out.", "These are the figures of the magnetic order that is given, and can change much with that order."], "caution": "The crystal's structure or ground state is in some doubt; see the notes after the results.", "values": {"plasma_frequency_eV": 3.9, "rms_fermi_velocity_1e5_m_per_s": 5.92, "resistivity_times_mean_free_path_1e-16_ohm_m2": 21.9, "lowest_plasma_frequency_eV": 2.03, "highest_plasma_frequency_eV": 4.55, "resistivity_times_mean_free_path_along_best_axis_1e-16_ohm_m2": 16.9, "resistivity_times_mean_free_path_along_worst_axis_1e-16_ohm_m2": 53.0}, "structure": {"cell": {"a": 4.55, "c": 9.546}, "sites": [["Ba", "2a", 0, 0, 0], ["Au", "2c", "1/3", "2/3", 0.25], ["Ga", "2d", "1/3", "2/3", 0.75]], "relaxed_in": "r²SCAN", "starting_structure": "a calculated one from the Alexandria database"}, "ground_state": {"method": "r²SCAN", "program": "dft", "energy_above_hull_meV_per_atom": 74, "magnetic_order": "antiferromagnetic"}, "notes_on_the_results": {"notes": ["The plasma frequency is 4.55 eV in the ab plane and 2.03 along c, with a root mean square of 3.90. On their own k-mesh, these sums have 0.47 states per eV and atom at the Fermi level.", "The resistivity times λ is 16.9 × 10⁻¹⁶ Ω m² in the ab plane and 53.0 along c, with a harmonic mean of 21.9.", "The remaining notes are on the crystal's structure and ground state.", "The crystal lies 74 meV per atom above another structure of this formula, one from OQMD in space group P2_13.", "Only some starts reach its moments, and DFT often gives such a metal moments that the real one lacks, so this one's may not be real.", "In its magnetic order, a distortion strains the crystal by up to 0.7%, which is averaged out in the structure that is given."]}, "run_times": {"this_property": ["r²SCAN single point with band energies, 13 runs (12 atoms, 360 k-points, spin-polarised): from 37 s (bands at 54 k-points) to 2.2 min (bands at 472 k-points) on 16 vCPUs (Intel Xeon), summing to 19 min.", "BoltzTraP2, band interpolation and Boltzmann transport, 5 runs (12 atoms, 16 bands): from 5 s (54 irreducible k-points) to 25 s (1,890 irreducible k-points) on 4 vCPUs (Intel Xeon), summing to 52 s.", "Together these used 5.2 vCPU-hours."]}}